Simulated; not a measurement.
{"formula": "ThC", "space_group": "Fm-3m", "property": "optical response and colour of a metal", "method": {"name": "r²SCAN", "program": "dft", "known_error": "In our tests on 21 metals, its reflectance near 633 nm missed the measured one by 4 percentage points in the median, but by 19 to 28 in copper, TiN and AuAl₂, and in an earlier test by 38 in VN."}, "notes": ["The spectrum is that of independent particles, without local fields or spin–orbit coupling. The free electrons' damping isn't calculated, but taken as 0.1 eV. The transitions between bands are smeared by 0.1 eV, and their lifetimes, which would smooth peaks and dips, are left out.", "A reflectance is a flat surface's at normal incidence, and the colour is that of its mirror reflection in daylight. They and ε are means over polarisations. The film is free-standing and has that mean ε, and the sunlight is AM1.5G. The sphere is far smaller than the wavelength, and a value for a range is a mean over photon energy.", "The lowest plasmon is taken as the first energy at which ε₁ rises through zero with an ε₂ under 2, or under 5 if that zero is sharp. The strongest peak of energy loss can lie far higher. Over 8 eV ε₁ often grazes zero, so the plasmon can be many eV wide, and another zero could have counted. Its energy hasn't been tested against measurement."], "values": {"unscreened_plasma_energy_of_free_electrons_eV": 3.43, "lowest_plasmon_eV": 13.67, "interband_onset_eV": null, "reflectance_percent": {"450 nm": 30, "550 nm": 41, "633 nm": 45, "650 nm": 45}, "permittivity_at_633_nm": {"ε1": 0.13, "ε2": 12}, "interband_ε2": {"0.5 eV": 15, "0.75 eV": 19, "1 eV": 21, "1.25 eV": 19, "1.5 eV": 16, "2 eV": 11, "3 eV": 5.2, "5 eV": 8.7}, "colour_CIELAB": {"L*": 70, "a*": 0, "b*": 14, "C*": 14}, "sunlight_absorbed_by_an_opaque_piece_percent": 54, "daylight_through_a_10_nm_film_percent": 43, "absorption_of_a_small_sphere_in_water_um2_per_um3": {"400 to 700 nm": 24, "700 to 1350 nm": 8.0}, "mean_interband_ε2_from_800_to_2500_nm": 18}, "structure": {"cell": {"a": 5.364}, "sites": [["Th", "4a", 0, 0, 0], ["C", "4b", 0.5, 0.5, 0.5]], "relaxed_in": "r²SCAN", "starting_structure": "a calculated one from the Materials Project"}, "ground_state": {"method": "r²SCAN", "program": "dft", "energy_above_hull_meV_per_atom": 0, "magnetic_order": "none"}, "notes_on_the_results": {"notes": ["The mean ε₁ first rises through zero at 0.76 eV, but with an ε₂ of 22 that is too damped to count as a plasmon. The lowest zero that is sharp, or has little loss, is the plasmon at 13.67 eV.", "Up to 8 eV, the mean ε₂ of the transitions between bands has local peaks of 21 at 1.0 eV, 13 at 4.7 eV, 7.9 at 5.6 eV and 8.3 at 6.7 eV. It is already over 1 at 0.3 eV, the lowest energy that is looked at, so no onset is given. A clear window, in which it stays under 1 just above the plasmon, is looked for only where the plasmon lies under 5 eV.", "Between 0.5 and 5 eV, a small sphere of it in water absorbs with its most prominent peak at 2.84 eV, where its cross-section for each volume is 28 μm² per μm³ and ε is 1.8 + 5.9i. By 5 eV that cross-section has risen further, to 54. The sphere's plasmon needs ε₁ near −3.5 and a small ε₂.", "The remaining notes are on the crystal's structure and ground state.", "Spin–orbit coupling takes the ground state's density of states at the Fermi level from 0.40 to 0.53 per eV per atom."]}, "run_times": {"this_property": ["r²SCAN single point with independent-particle optics (2 atoms, 12×12×12 k-mesh, 24 empty bands): 9 s on 4 vCPUs (AMD EPYC)."]}}